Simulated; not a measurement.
{"formula": "V3Cr2Al2", "space_group": "R-3m", "property": "relaxed structure and formation energy", "method": {"name": "r²SCAN", "program": "dft", "known_error": "On magnetic metals in our tests, it missed measured formation enthalpies by 0.08 eV per atom and volumes by 2% on average. Its competing phases and elements may have used any of our builds. Put on one zero, their energies agreed within 0.13 meV per atom in nine of ten, but about one magnetic run in fifty ended in another state."}, "notes": ["A learned potential took the relaxation's first steps, and DFT finished it. No distortion of lower symmetry was looked for, except any that an order of spins or orbitals brings, so the crystal may be unstable against one.", "The hull is built from a list of measured and predicted phases of these elements, in the same method. Most of those were relaxed by a learned potential and then loosely by DFT, which in a few left the potential's cell as it was.", "In our tests the cohesive energies of 22 transition metals missed by 0.4 eV per atom on average, and a compound carries its elements' errors in proportion.", "The states at the Fermi level are averaged over about 0.1 eV.", "A label such as V1 counts that element's sites, in the structure's order.", "The formation energy is relative to bcc V, antiferromagnetic bcc Cr and fcc Al.", "Our list of phases has no other structure of this formula, so none was compared.", "r²SCAN puts the magnetic metals Cr, Fe and Co too low in energy beside many of their compounds, so one that has been made can seem unstable, most of all where that element is among its competing phases. In our tests, the formation energies of CoSb, Co₂P, Zr₂Co, HfCo₂, FeGe, FeSi and Cr₃Si lay about 0.1 to 0.2 eV per atom above measured ones, but those of Pt's alloys with Cr or Fe (CrPt₃, FePt, FePt₃ and Fe₃Pt) lay about as far below.", "r²SCAN can give a metal moments that are too large, or that the real one lacks, and can choose the wrong order."], "values": {"formation_energy_eV_per_atom": -0.177, "energy_above_hull_meV_per_atom": 53, "cohesive_energy_eV_per_atom": 4.2, "band_gap_eV": 0.0, "states_at_fermi_level_per_eV_per_atom": 0.6, "unenhanced_sommerfeld_coefficient_mJ_per_K2_per_mol_of_atoms": 1.42, "density_g_per_cm3": 5.37, "volume_Å3_per_atom": 13.72, "magnetic_order": "ferrimagnetic", "kind_of_order_is_decided_in_this_method": true, "net_moment_μB_per_formula_unit": 1.25, "dimensions_of_bonding": 3, "is_polar": false, "nearest_neighbours_Å": {"V–Cr": 2.45, "Cr–Al": 2.58}, "neighbours": {"V1": "6 Cr at 2.63 Å, 2 V at 2.74 Å and 6 Al at 2.98 Å", "V2": "4 Cr (1 at 2.45 and 3 at 3.07 Å), 4 V (3 at 2.54 and 1 at 2.74 Å) and 6 Al (3 at 2.68 and 3 at 2.98 Å)", "Cr": "7 V (1 at 2.45, 3 at 2.63 and 3 at 3.07 Å), 4 Al (3 at 2.58 and 1 at 2.60 Å) and 3 Cr at 3.06 Å", "Al": "4 Cr (3 at 2.58 and 1 at 2.60 Å), 9 V (3 at 2.68 and 6 at 2.98 Å) and 1 Al at 2.73 Å"}, "lowest_mixture_of_other_formulas": [{"formula": "V3Al", "space_group": "Fm-3m", "share_of_atoms": 0.571, "formation_energy_eV_per_atom": -0.278, "structure_is_from": "our own calculations"}, {"formula": "Cr4Al", "space_group": "I4/m", "share_of_atoms": 0.238, "formation_energy_eV_per_atom": -0.113, "structure_is_from": "Alexandria"}, {"formula": "CrAl", "space_group": "Pm-3m", "share_of_atoms": 0.191, "formation_energy_eV_per_atom": -0.232, "structure_is_by_analogy": true}], "energy_above_that_mixture_meV_per_atom": 53}, "structure": {"cell": {"a": 4.264, "c": 18.303}, "sites": [["V", "3a", 0, 0, 0], ["V", "6c", 0, 0, 0.1496], ["Cr", "6c", 0, 0, 0.2836], ["Al", "6c", 0, 0, 0.4255]], "relaxed_in": "r²SCAN", "before_relaxation": {"source": "a calculated one from the Alexandria database", "space_group": "R-3m", "cell": {"a": 4.264, "c": 18.02}, "sites": [["V", "3a", 0, 0, 0], ["V", "6c", 0, 0, 0.1495], ["Cr", "6c", 0, 0, 0.2824], ["Al", "6c", 0, 0, 0.4241]]}}, "run_times": {"relaxation_and_ground_state": ["The learned potential PET-OMat, first guess at the structure, which DFT may not use (7 atoms): 9 s on 4 vCPUs (AMD EPYC).", "r²SCAN single point (7 atoms, 108 k-points, spin-polarised): 20 s on 4 vCPUs (Intel Xeon).", "r²SCAN relaxation, 2 runs (spin-polarised): 11 s (14 atoms, 200 k-points, 6 steps) and 14 s (7 atoms, 500 k-points, 7 steps) on 16 vCPUs.", "r²SCAN single point, 12 runs (7 atoms, light settings): from 12 s (500 k-points) to 39 s (500 k-points, spin-polarised) on 4 vCPUs (Intel Xeon), summing to 5.3 min.", "r²SCAN single point, 14 runs (spin-polarised): from 7 s (14 atoms, 250 k-points, light settings) to 24 s (14 atoms, 392 k-points, light settings) on 16 vCPUs, summing to 3.1 min.", "r²SCAN single point with band energies (7 atoms, 1,323 k-points, bands at 264 k-points, spin-polarised): 16 s on 16 vCPUs (Intel Xeon).", "Together these used 85 vCPU-minutes."]}}